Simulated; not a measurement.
{"formula": "CuBS2", "space_group": "I-42d", "property": "point defect", "of": {"defect": "interstitial H"}, "method": {"name": "DD-RSH-CAM supercell at one k-point, with the atoms held where r²SCAN left them after a search in PBEsol, and corrected for its size", "program": "VASP 6.6.1, with our DFT code for the band gap and the permittivities, and pydefect 0.10.1 for the correction", "known_error": "Hydrogen's levels were 0.13 eV from measured ones on average in eight semiconductors."}, "notes": ["Charges from +1 to −1 were calculated, in a supercell of 64 atoms whose images lie 10.0 Å apart. There, at one mean-value k-point, away from Γ, VASP relaxed eleven defect structures with PBEsol, and then, with r²SCAN, the best at each charge that the defect held. A relaxation stops, often at its first step in the second functional, once it is predicted to gain under 4 meV more in the first or 8 meV in the second, and that gain is counted. One that runs out of steps may have up to 50 meV left. The size correction (after Kumagai and Oba) uses a static permittivity of 9.0 to 9.2 by axis.", "Only its likeliest places were calculated, so a lower one may have been missed. Only the nearest neighbours are listed, so longer bonds may be left out.", "The remaining notes are on the crystal's structure and ground state.", "r²SCAN puts Cu's and Ag's filled d levels too high, so such a compound's gap is typically 0.6 to 1.1 eV too narrow, and can close."], "structure": {"cell": {"a": 4.988, "c": 9.042}, "sites": [["Cu", "4a", 0, 0, 0], ["B", "4b", 0, 0, 0.5], ["S", "8d", 0.303, 0.25, 0.125]], "relaxed_in": "r²SCAN", "starting_structure": "a calculated one from the Materials Project"}, "values": {"host_band_gap_eV": 3.12, "stable_charges": [1, -1], "transition_levels": [{"charges": "+1/-1", "above_valence_band_eV": 1.38, "below_conduction_band_eV": 1.74}]}, "ground_state": {"method": "r²SCAN", "program": "our DFT code", "energy_above_hull_meV_per_atom": 0, "magnetic_order": "none"}, "notes_on_the_results": {"notes": ["VASP then ran DD-RSH-CAM on three of the defect's structures and on the perfect cell, with the atoms held. Those are the states that were stable in r²SCAN or might become so, and the hybrid hasn't tested any other charge. The valence-band top is the perfect cell's highest level, moved by r²SCAN's step from its k-point to the true top, and the gap of 3.1 eV is DD-RSH-CAM's by our DFT code. DD-RSH-CAM's share of exact exchange falls from 100% at short range to 13% at long range, which is the inverse of the crystal's electronic permittivity, and is half way between at 0.3 Å. In our tests DD-RSH-CAM gives Cu₂O its measured gap, but makes those of CuCl, CuBr and CuI 0.5 to 0.8 eV too wide.", "As the Fermi level rises through the gap, the defect's charge goes from +1 to −1. (+1/−1) lies 1.38 eV above the valence-band top and 1.74 eV below the conduction-band bottom. It takes more than one electron at once (negative U), and there the charge 0 lies 0.30 eV higher.", "Counting from the valence-band top, the study from r²SCAN's energies, in HSE06's gap of 2.8 eV, has (+1/−1) at 1.15 eV. That puts (+1/−1) 1.62 eV below HSE06's conduction-band bottom.", "At a charge of +1, it has 1 S at 1.36 Å. At a charge of −1, it has 1 B at 1.17 Å, and one B atom has moved 1.0 Å towards it."]}, "run_times": {"this_property": ["Our DFT code, r²SCAN DFPT permittivity and Born charges with their ground state (8 atoms, 128 k-points, 128-point k-mesh for the density and further k-points of its own for the field's response): 16 s on 4 vCPUs (AMD EPYC).", "Our DFT code, RPA@r²SCAN dielectric matrix at one q-point with its ground state (8 atoms, 9 k-points, 1,010 empty bands, 150 eV screening cutoff): 18 s on 16 vCPUs (AMD EPYC).", "Our DFT code, DD-RSH-CAM single point (8 atoms, 75 k-points): 14 s on 16 vCPUs (AMD EPYC).", "Our DFT code, DD-RSH-CAM's screened stand-in single point with band energies (8 atoms, 75 k-points, bands at 2 k-points): 26 s on 16 vCPUs (AMD EPYC).", "Our DFT code, r²SCAN single point (8 atoms, 75 k-points): 4 s on 4 vCPUs (AMD EPYC).", "Our DFT code, HSE06 single point with band energies (8 atoms, 75 k-points, bands at 2 k-points): 20 s on 16 vCPUs (AMD EPYC).", "Our DFT code, r²SCAN single point with band energies (8 atoms, 6×6×6 k-mesh, bands at 4 k-points): 6 s on 4 vCPUs (AMD EPYC).", "Our DFT code, r²SCAN DFPT Γ-point phonons, permittivity and Born charges with their ground state (8 atoms, 128 k-points, 128-point k-mesh for the density and further k-points of its own for the field's response): 12 s on 16 vCPUs (AMD EPYC).", "pydefect, finite-size charge corrections, 18 runs: 2 to 3 s each on 4 vCPUs (AMD EPYC), summing to 43 s.", "Its runs, timed or not, include those on the perfect crystal, and the semilocal search for the defect's structures."]}}